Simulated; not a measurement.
{"series": "Ions by the loss of F from RhF2X, in the gas", "what_changes": "the ligand X", "about": "These values are gathered from the members' own records, and the series may have further members that aren't given here. A pair of members is compared in the methods that have both. The methods disagree on it if two put it in opposite orders, each by more than any stated margin, and it's otherwise too close to tell if one is within that margin. Signs are counted likewise. A percentage is null where the mean size is within the margin. Agreement between methods doesn't show that they're right.", "quantities": [{"quantity": "the threshold at 0 K of dissociative attachment, with the electron on what is lost, in eV", "methods_and_checks": ["A threshold is the least energy that an electron has to bring for the parts at rest, with no barrier or resonance calculated, and a negative one means that the step gives out energy. Single points in PySCF, in a triple-zeta basis with diffuse functions (quadruple zeta for CCSD(T)), on ωB97X-D3(BJ) structures, with a shared spin–orbit shift and, unless the value is vertical, zero-point energy. A member may never have been made. Each ion has the lowest form that any start reached. Other isomers weren't searched for, and may lie lower. Thresholds of attachment aren't checked against measurements."], "members": [{"member": "e⁻ + RhHF2 → RhHF + F⁻ (X = H)", "ωB97M-V": 0.5, "PBE0-D3(BJ)": 0.7, "r²SCAN-D4": 1.02, "B2GP-PLYP-D3(BJ)": 0.5, "CCSD(T)": 0.62}, {"member": "e⁻ + RhMeF2 → RhMeF + F⁻ (X = Me)", "ωB97M-V": 0.61, "PBE0-D3(BJ)": 0.8, "r²SCAN-D4": 1.14, "B2GP-PLYP-D3(BJ)": 0.62, "CCSD(T)": 0.79}, {"member": "e⁻ + RhF3 → RhF2 + F⁻ (X = F)", "ωB97M-V": -0.94, "PBE0-D3(BJ)": -0.7, "r²SCAN-D4": -0.19, "B2GP-PLYP-D3(BJ)": -0.89, "CCSD(T)": -0.83}, {"member": "e⁻ + RhF2Cl → RhFCl + F⁻ (X = Cl)", "ωB97M-V": -0.59, "PBE0-D3(BJ)": -0.35, "r²SCAN-D4": 0.13, "B2GP-PLYP-D3(BJ)": -0.47, "CCSD(T)": -0.45}, {"member": "e⁻ + RhF2(NH2) → RhF(NH2) + F⁻ (X = NH2, amido)", "note": "The methods disagree on the spin of RhF2(NH2): the singlet is lower in B2GP-PLYP-D3(BJ), by up to 0.12 eV. The relaxed RhF2(NH2) is taken as the triplet in every method. The doublet of RhF(NH2) lies too close to its quartet to be sure of its spin.", "ωB97M-V": 0.08, "PBE0-D3(BJ)": 0.2, "r²SCAN-D4": 0.56, "B2GP-PLYP-D3(BJ)": 0.09, "CCSD(T)": 0.17}, {"member": "e⁻ + RhF2(OH) → RhF(OH) + F⁻ (X = OH, hydroxo)", "ωB97M-V": -0.5, "PBE0-D3(BJ)": -0.26, "r²SCAN-D4": 0.25, "B2GP-PLYP-D3(BJ)": -0.38, "CCSD(T)": -0.31}], "agreement": {"margin": 0.05, "all methods": {"on_each_member's_sign": {"agree": 4, "disagree": 2}, "on_each_pair's_order": {"agree": 15, "disagree": 0}}, "PBE0-D3(BJ) against ωB97M-V": {"on_each_member's_sign": {"agree": 6, "disagree": 0}, "on_each_pair's_order": {"agree": 15, "disagree": 0}, "mean_difference": 0.205, "mean_absolute_difference_as_percent_of_the_mean_size": 38.2, "mean_absolute_difference_in_changes_between_members_as_percent_of_their_mean_size": 6.8}, "r²SCAN-D4 against ωB97M-V": {"on_each_member's_sign": {"agree": 4, "disagree": 2}, "on_each_pair's_order": {"agree": 15, "disagree": 0}, "mean_difference": 0.625, "mean_absolute_difference_as_percent_of_the_mean_size": 116.5, "mean_absolute_difference_in_changes_between_members_as_percent_of_their_mean_size": 19.2}, "B2GP-PLYP-D3(BJ) against ωB97M-V": {"on_each_member's_sign": {"agree": 6, "disagree": 0}, "on_each_pair's_order": {"agree": 15, "disagree": 0}, "mean_difference": 0.0517, "mean_absolute_difference_as_percent_of_the_mean_size": 9.6, "mean_absolute_difference_in_changes_between_members_as_percent_of_their_mean_size": 8.4}, "CCSD(T) against ωB97M-V": {"on_each_member's_sign": {"agree": 6, "disagree": 0}, "on_each_pair's_order": {"agree": 15, "disagree": 0}, "mean_difference": 0.138, "mean_absolute_difference_as_percent_of_the_mean_size": 25.8, "mean_absolute_difference_in_changes_between_members_as_percent_of_their_mean_size": 6.3}}}, {"quantity": "the threshold at 0 K of dissociative ionisation, in eV", "methods_and_checks": ["A threshold is the least energy that an electron has to bring for the parts at rest, with no barrier or resonance calculated, and a negative one means that the step gives out energy. Single points in PySCF, in a triple-zeta basis with diffuse functions (quadruple zeta for CCSD(T)), on ωB97X-D3(BJ) structures, with a shared spin–orbit shift and, unless the value is vertical, zero-point energy. A member may never have been made. Each ion has the lowest form that any start reached. Other isomers weren't searched for, and may lie lower. The check that follows covers only the members that are marked as within it. On 16 measured thresholds of dissociative ionisation (of halomethanes, three hydrides and three carbonyls), ωB97M-V is off by a mean of 0.25 eV (2.1%), which passes the limit of 3% that was set beforehand, as do its trends."], "members": [{"member": "e⁻ + RhMeF2 → RhMeF⁺ + F + 2 e⁻ (X = Me)", "ωB97M-V": 12.89, "PBE0-D3(BJ)": 12.84, "r²SCAN-D4": 13.1, "B2GP-PLYP-D3(BJ)": 12.97, "CCSD(T)": 13.02}, {"member": "e⁻ + RhF3 → RhF2⁺ + F + 2 e⁻ (X = F)", "ωB97M-V": 13.18, "PBE0-D3(BJ)": 13.21, "r²SCAN-D4": 13.59, "B2GP-PLYP-D3(BJ)": 13.23, "CCSD(T)": 13.34}, {"member": "e⁻ + RhF2Cl → RhFCl⁺ + F + 2 e⁻ (X = Cl)", "note": "The methods disagree on the spin of RhFCl⁺: the quintet is lower in r²SCAN-D4, by up to 0.16 eV. The relaxed RhFCl⁺ is taken as the triplet in every method.", "ωB97M-V": 13.33, "PBE0-D3(BJ)": 13.31, "r²SCAN-D4": 13.64, "B2GP-PLYP-D3(BJ)": 13.32, "CCSD(T)": 13.45}, {"member": "e⁻ + RhF2(NH2) → RhF(NH2)⁺ + F + 2 e⁻ (X = NH2, amido)", "note": "The methods disagree on the spin of RhF2(NH2): the singlet is lower in B2GP-PLYP-D3(BJ), by up to 0.12 eV. The relaxed RhF2(NH2) is taken as the triplet in every method. The singlet of RhF(NH2)⁺ lies too close to its triplet to be sure of its spin. Its own record has more doubts.", "ωB97M-V": 12.57, "PBE0-D3(BJ)": 12.46, "r²SCAN-D4": 12.68, "B2GP-PLYP-D3(BJ)": 12.69, "CCSD(T)": 12.6}, {"member": "e⁻ + RhF2(OH) → RhF(OH)⁺ + F + 2 e⁻ (X = OH, hydroxo)", "ωB97M-V": 12.75, "PBE0-D3(BJ)": 12.78, "r²SCAN-D4": 13.17, "B2GP-PLYP-D3(BJ)": 12.85, "CCSD(T)": 12.98}], "agreement": {"margin": 0.05, "all methods": {"on_each_member's_sign": {"agree": 5, "disagree": 0}, "on_each_pair's_order": {"agree": 8, "disagree": 1, "too_close_to_tell": 1}}, "PBE0-D3(BJ) against ωB97M-V": {"on_each_member's_sign": {"agree": 5, "disagree": 0}, "on_each_pair's_order": {"agree": 10, "disagree": 0}, "mean_difference": -0.024, "mean_absolute_difference_as_percent_of_the_mean_size": 0.4, "mean_absolute_difference_in_changes_between_members_as_percent_of_their_mean_size": 18.5}, "r²SCAN-D4 against ωB97M-V": {"on_each_member's_sign": {"agree": 5, "disagree": 0}, "on_each_pair's_order": {"agree": 8, "disagree": 1, "too_close_to_tell": 1}, "mean_difference": 0.292, "mean_absolute_difference_as_percent_of_the_mean_size": 2.3, "mean_absolute_difference_in_changes_between_members_as_percent_of_their_mean_size": 42.1}, "B2GP-PLYP-D3(BJ) against ωB97M-V": {"on_each_member's_sign": {"agree": 5, "disagree": 0}, "on_each_pair's_order": {"agree": 10, "disagree": 0}, "mean_difference": 0.068, "mean_absolute_difference_as_percent_of_the_mean_size": 0.6, "mean_absolute_difference_in_changes_between_members_as_percent_of_their_mean_size": 15.9}, "CCSD(T) against ωB97M-V": {"on_each_member's_sign": {"agree": 5, "disagree": 0}, "on_each_pair's_order": {"agree": 9, "disagree": 0, "too_close_to_tell": 1}, "mean_difference": 0.134, "mean_absolute_difference_as_percent_of_the_mean_size": 1.0, "mean_absolute_difference_in_changes_between_members_as_percent_of_their_mean_size": 22.6}}}, {"quantity": "the threshold at 0 K of dissociative attachment, with the electron on what remains, in eV", "methods_and_checks": ["A threshold is the least energy that an electron has to bring for the parts at rest, with no barrier or resonance calculated, and a negative one means that the step gives out energy. Single points in PySCF, in a triple-zeta basis with diffuse functions (quadruple zeta for CCSD(T)), on ωB97X-D3(BJ) structures, with a shared spin–orbit shift and, unless the value is vertical, zero-point energy. A member may never have been made. Each ion has the lowest form that any start reached. Other isomers weren't searched for, and may lie lower. Thresholds of attachment aren't checked against measurements."], "members": [{"member": "e⁻ + RhMeF2 → RhMeF⁻ + F (X = Me)", "ωB97M-V": 1.93, "PBE0-D3(BJ)": 2.07, "r²SCAN-D4": 2.45, "B2GP-PLYP-D3(BJ)": 1.89, "CCSD(T)": 1.98}, {"member": "e⁻ + RhF3 → RhF2⁻ + F (X = F)", "ωB97M-V": -0.11, "PBE0-D3(BJ)": 0.1, "r²SCAN-D4": 0.54, "B2GP-PLYP-D3(BJ)": -0.17, "CCSD(T)": -0.15}, {"member": "e⁻ + RhF2Cl → RhFCl⁻ + F (X = Cl)", "ωB97M-V": -0.2, "PBE0-D3(BJ)": 0.07, "r²SCAN-D4": 0.51, "B2GP-PLYP-D3(BJ)": -0.13, "CCSD(T)": -0.11}, {"member": "e⁻ + RhF2(NH2) → RhF(NH2)⁻ + F (X = NH2, amido)", "note": "The methods disagree on the spin of RhF2(NH2): the singlet is lower in B2GP-PLYP-D3(BJ), by up to 0.12 eV. The relaxed RhF2(NH2) is taken as the triplet in every method.", "ωB97M-V": 1.45, "PBE0-D3(BJ)": 1.57, "r²SCAN-D4": 1.91, "B2GP-PLYP-D3(BJ)": 1.35, "CCSD(T)": 1.38}, {"member": "e⁻ + RhF2(OH) → RhF(OH)⁻ + F (X = OH, hydroxo)", "ωB97M-V": 0.64, "PBE0-D3(BJ)": 0.85, "r²SCAN-D4": 1.3, "B2GP-PLYP-D3(BJ)": 0.66, "CCSD(T)": 0.65}], "agreement": {"margin": 0.05, "all methods": {"on_each_member's_sign": {"agree": 3, "disagree": 2}, "on_each_pair's_order": {"agree": 9, "disagree": 0, "too_close_to_tell": 1}}, "PBE0-D3(BJ) against ωB97M-V": {"on_each_member's_sign": {"agree": 3, "disagree": 2}, "on_each_pair's_order": {"agree": 9, "disagree": 0, "too_close_to_tell": 1}, "mean_difference": 0.19, "mean_absolute_difference_as_percent_of_the_mean_size": 21.9, "mean_absolute_difference_in_changes_between_members_as_percent_of_their_mean_size": 6.4}, "r²SCAN-D4 against ωB97M-V": {"on_each_member's_sign": {"agree": 3, "disagree": 2}, "on_each_pair's_order": {"agree": 9, "disagree": 0, "too_close_to_tell": 1}, "mean_difference": 0.6, "mean_absolute_difference_as_percent_of_the_mean_size": 69.3, "mean_absolute_difference_in_changes_between_members_as_percent_of_their_mean_size": 11.0}, "B2GP-PLYP-D3(BJ) against ωB97M-V": {"on_each_member's_sign": {"agree": 5, "disagree": 0}, "on_each_pair's_order": {"agree": 9, "disagree": 0, "too_close_to_tell": 1}, "mean_difference": -0.022, "mean_absolute_difference_as_percent_of_the_mean_size": 6.7, "mean_absolute_difference_in_changes_between_members_as_percent_of_their_mean_size": 7.2}, "CCSD(T) against ωB97M-V": {"on_each_member's_sign": {"agree": 5, "disagree": 0}, "on_each_pair's_order": {"agree": 9, "disagree": 0, "too_close_to_tell": 1}, "mean_difference": 0.008, "mean_absolute_difference_as_percent_of_the_mean_size": 6.0, "mean_absolute_difference_in_changes_between_members_as_percent_of_their_mean_size": 7.0}}}]}